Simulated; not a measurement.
{"property": "adsorption energy beyond DFT", "adsorbate": "MoO2Cl2", "adsorbate_name": "dichlorodioxomolybdenum", "adsorbate_formula": "Cl2MoO2", "surface": "a free monolayer of MoS₂", "series": ["Adsorption of compounds of Mo on a free monolayer of MoS₂, changing the ligands", "Adsorption of MoO2Cl2 on layered materials, changing the material"], "definition": "The energy of the slab with one adsorbate, less those of the relaxed clean slab and the free adsorbate, so that a negative one means binding. It has no zero-point, thermal or spin–orbit term.", "slab": "The sheet has the bulk crystal's lattice, and one atom is held so that it can't drift. Its cell has 32 S and 16 Mo, and one adsorbate on one side, which is 0.72 per nm².", "structures": "A value beyond DFT is from single points on r²SCAN+rVV10's lattice and structures, and not at its own minimum. The structure with the adsorbate is the lowest found in which it stays whole, from poses that learned potentials proposed. No atom of it is within bonding distance of the surface, and it has no ordinary hydrogen bond.", "methods": {"RPA": "Exact exchange and the RPA's correlation on PBEsol's orbitals, with PAW, cutoffs of 570 eV for the orbitals and 200 eV for the response, and the DFT code's own corrections for that cutoff and for the mesh. It takes the whole slab, without spin, in a cell 20 Å high, with the k-point (0.5, 0.5), and the free adsorbate in a box. rSE adds renormalised single excitations.", "the functionals": "Plane-wave PAW DFT, with a dipole correction and Gaussian smearing of 0.01 eV, extrapolated to none. r²SCAN+rVV10 relaxed the slabs at a cutoff of 570 eV with a shifted 2×2 mesh. rev-vdW-DF2, RPBE-D3, HSE06-D3 and ωB97M-V are self-consistent single points on those structures, at 510 eV (570 for ωB97M-V). D3 is the dftd3 library's, with zero damping for RPBE and Becke–Johnson damping for HSE06. The free adsorbate is in a box, at Γ. The DFT code's cutoffs are the middle of a smooth edge, and its single points have its search for lower electronic states. The slab's runs have no spin, and that with the adsorbate was tested for a magnetic state."}, "known_errors": {"beyond DFT": "This sort of face and adsorbate is unchecked against measurements. rSE can overshoot in bonds to a metal with an empty d shell, as it did by 0.23 eV (29%) against 13 measurements on TiO₂. In 76 adsorptions on covalent faces, mostly weak ones (with a median of 0.4 eV), correcting a cluster to CCSD(T) moved RPA+rSE by 0.03 eV (6%) on average, and the RPA alone lay 0.09 eV (17%) from the result. In tests of convergence alone, a finer mesh or a higher response cutoff moved the RPA by 0.01 eV (1%) on average.", "the functionals": "Against 9 measured energies of hydrocarbons, N₂ and CO on graphite or graphene, r²SCAN+rVV10 passed our check. It missed them by 0.01 eV on average (3% of their mean), and changes between like cases by 0.02 eV (7%). The other methods' errors in the energies were 6% in rev-vdW-DF2 and 6% in RPBE-D3. None of those adsorbates had Cl or Mo, so this case counts as unchecked. In 76 adsorptions of molecules on silicon and, less often, its oxide and nitride, mostly weak ones, the mean differences from our values corrected to CCSD(T) were 8% (0.05 eV) for r²SCAN+rVV10, 10% for rev-vdW-DF2, 12% for ωB97M-V, 15% for RPBE-D3 and 17% for HSE06-D3. In 70 random cases, two searches that were at least as thorough as this one differed by over 0.05 eV in five (by up to 1.2 eV, or about 50%), and in a sixth only one of them found a minimum with the molecule whole. So a lower structure is missed in a few per cent or more. In 25 cases, 1.3 to 2 times the area moved the energy by 0.02 eV on average (1%), and 0.19 at most. In 27 cases on nine crystalline faces, a slab half as thick again moved it by 0.01 eV on average (1%) and 0.08 at most, but on rutile TiO₂(110) the thickness moved it by up to 0.3 eV (12%)."}, "adsorption_energy_eV": {"RPA+rSE": -0.44, "RPA": -0.38, "r²SCAN+rVV10": -0.41, "rev-vdW-DF2": -0.38, "RPBE-D3": -0.5, "HSE06-D3": -0.72, "ωB97M-V": -0.49}, "agreement": "All the methods agree on the sign.", "parts_of_RPA+rSE_eV": {"without_correlation": 0.44, "RPA_correlation": -0.82, "single_excitations": -0.06}, "structure": {"about": "In Å, from the slab's nearest atom, with z along the outward normal.", "cell_ang": [[12.693, 0.0, 0.0], [-6.346, 10.992, 0.0], [0.0, 0.0, 24.0]], "adsorbate": ["Mo 0.32 0.18 3.65", "O 1.58 0.91 2.81", "O 0.66 0.38 5.27", "Cl 0.24 -2.02 3.21", "Cl -1.63 1.22 3.21"], "nearest_atoms_of_the_slab": ["S 0.00 0.00 0.00", "S 1.59 2.75 0.00", "S 3.18 0.00 0.00", "S 1.59 -2.75 -0.01", "S -1.58 2.76 -0.01", "S -3.17 0.00 0.00", "S -1.59 -2.75 0.00", "Mo 1.59 0.92 -1.55", "S 4.76 2.75 0.00", "S -4.76 2.75 0.00"]}, "run_times": ["the RPA on PBEsol's orbitals, in the DFT code (53 atoms): 61 s on one H200.", "the RPA on PBEsol's orbitals, in the DFT code (48 atoms): 52 s on one H100.", "the RPA on PBEsol's orbitals, for the free adsorbate, in the DFT code (5 atoms): 26 s on one H200."]}